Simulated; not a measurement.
{"property": "XPS core-level shifts at a defect", "host": "bixbyite In₂O₃", "formula": "In2O3", "space_group": "Ia-3", "defect": "Zn on a site of In next to Zr on a site of In", "symbol": "Zn_In–Zr_In(0)", "charge": 0, "series": ["Core-level shifts of Zn in bixbyite In₂O₃", "Core-level shifts of Zr in bixbyite In₂O₃", "Core-level shifts of the host's atoms around a guest on a site of In next to Zr on a site of In in bixbyite In₂O₃"], "method": "Every value is calculated by DFT, and not measured, in the plane-wave PAW program VASP 6.6.1. The cell has 160 sites, on a lattice from r²SCAN in our DFT code, with one mean-value k-point, a cutoff of 410 eV, a finer grid for the density than usual and the PAW files In_d, O, Zn and Zr_sv. The start is the lowest state of this charge in an earlier search of many sites, shapes and spins, in r²SCAN and HSE06. Its relaxation is in the meta-GGA r²SCAN, as a closed shell. That state's bonds, charges and core levels are used to choose at most three atoms, within 5.5 Å of the defect. On that structure, r²SCAN, the screened hybrid HSE06 and the GGA PBEsol give each one's binding energy as the difference of two total energies (ΔSCF), without and with a whole core hole. Its electron leaves the cell, the valence electrons relax, and the atoms and the other core electrons are held. The hole has no spin, and there is no spin–orbit coupling. Such an energy holds a constant of the PAW file, so only its shift is given, from a reference in the same supercell. Our own code aligns each cell with the perfect one by its far atoms' core levels, and takes out the potential of a charged defect's images, as Kumagai and Oba's point charges (Phys. Rev. B 89, 195205) in the crystal's calculated static permittivity. Bader charges are from critic2, with the smooth valence density summed in the whole density's basins, so they can differ from all-electron ones. The warm-ups start from neutral atoms' density, which in a charged cell draws a harmless warning from VASP's mixer (BRMIX).", "definitions": "A positive shift is to a higher binding energy. It's that between two peaks of one sample, with one Fermi level, in the limit of few defects. A defect that moves the Fermi level also moves all the peaks together, which isn't counted. A charged defect's own potential is counted, with no screening by free carriers or by a nearby defect of the other sign. The initial-state part is from the Kohn–Sham core level in the ground state, and the screening part is the rest, which is negative where the electrons screen the hole better than at the reference. The final state is the one that an SCF with a closed shell reached, and there are no satellites, widths or intensities. Few atoms lie beside a dilute defect, so a shift doesn't show that its peak could be seen. A small v is a vacancy.", "lab_check": "This method missed its lab check, whose mark was a mean miss of 25%. On 36 shifts of a host's atom with one or two known bonds changed, r²SCAN's mean miss was 0.63 eV, or 56% of the measured shifts' mean size (59% in HSE06 and 52% in PBEsol). Of the 34 that were measured at 0.3 eV or more, it gave 33 the right sign and 1 almost no shift, but it gave the smaller shift of Si–H in silicon the wrong sign. All are lines of O, C, Si, Ge or As, so no metal's line was checked, and none was measured at a lone defect in a bulk crystal. They are of the same bond at a surface, at an interface or in a film, where its strain, screening and charge differ. Our shift was too large in 13 of the 14 where our defect was charged (mostly O–H), and too small in 15 of the 22 where it was neutral. On 6 shifts between two forms of a guest, mostly in heavily doped or implanted samples, r²SCAN's mean miss was 2.55 eV (89%), with every sign right. Most of that miss is from two shifts in SiO₂ between forms of opposite charge, which it made about 2.5 times too large.", "known_error": "In our tests in r²SCAN, a cell about twice as large moved 35 shifts at 16 charged defects by a mean 0.02 eV (1.5% of their mean size) and at most 0.08, and 12 shifts at 6 neutral ones by a mean 0.04 eV (6%) and at most 0.15, at a deep defect in silicon. A cutoff of 600 eV with harder PAW files for the light elements moved 20 shifts by a mean 0.01 eV (0.7%). Like atoms' core levels in the perfect cells differ by up to 0.04 eV, and mostly by under 0.01, so a shift of under 0.1 eV means little. Searching 61 defects again, with three times the random moves, found a lower state at 7 of their 183 stable charges (4%).", "lines": [{"line": "Zn 2p", "atom": "Zn1", "which": "the defect's own Zn", "neighbours_in_r²SCAN": "6 O at 2.10 to 2.33 Å", "Bader_charge_in_r²SCAN_e": 1.37, "against": "the line of Zn_In(-1) in the same crystal", "shift_eV": {"r²SCAN": 0.51, "HSE06": 0.52, "PBEsol": 0.48}, "agreement_between_methods": "The three methods agree on the sign. They span 0.04 eV, or 8% of their mean size.", "parts_in_r²SCAN_eV": {"initial_state": 0.51, "screening": 0.0}, "alignment_and_images_included_in_r²SCAN_eV": 0.3, "reference_sites_in_r²SCAN": [{"neighbours": "6 O at 2.16 to 2.17 Å", "Bader_charge_e": 1.36}]}, {"line": "Zr 3d", "atom": "Zr2", "which": "the defect's own Zr", "neighbours_in_r²SCAN": "6 O at 2.04 to 2.21 Å", "Bader_charge_in_r²SCAN_e": 2.64, "against": "the line of Zr_In(+1) in the same crystal", "shift_eV": {"r²SCAN": -0.47, "HSE06": -0.48, "PBEsol": -0.45}, "agreement_between_methods": "The three methods agree on the sign. They span 0.03 eV, or 6% of their mean size.", "parts_in_r²SCAN_eV": {"initial_state": -0.46, "screening": -0.01}, "alignment_and_images_included_in_r²SCAN_eV": -0.38, "reference_sites_in_r²SCAN": [{"neighbours": "6 O at 2.07 to 2.19 Å", "Bader_charge_e": 2.65}]}, {"line": "O 1s", "atom": "O10", "which": "the O whose bonds the defect changes most, or one of several such, which is on or near a site of its own, 2.1 Å from the nearest part of the defect", "neighbours_in_r²SCAN": "2 In at 2.13 to 2.19 Å, 1 Zr at 2.14 Å and 1 Zn at 2.24 Å", "Bader_charge_in_r²SCAN_e": -1.32, "against": "the line of O in the perfect crystal", "shift_eV": {"r²SCAN": -0.14, "HSE06": -0.13, "PBEsol": -0.14}, "agreement_between_methods": "The three methods agree on the sign. They span 0.01 eV, or 7% of their mean size.", "parts_in_r²SCAN_eV": {"initial_state": -0.21, "screening": 0.07}, "alignment_and_images_included_in_r²SCAN_eV": -0.09, "reference_sites_in_r²SCAN": [{"neighbours": "4 In at 2.13 to 2.23 Å", "Bader_charge_e": -1.29}]}], "structure_in_r²SCAN": {"shape": "One Zn lies on a 6-fold site of In, with 6 O at 2.10 to 2.33 Å. One Zr lies on a 6-fold site of In, with 6 O at 2.04 to 2.21 Å. Those two atoms are 3.36 Å apart. The site of In that holds Zn is of kind 1 of 2, which has 6 O at 2.18 Å in the perfect crystal. The site of In that holds Zr is of kind 2 of 2, which has 6 O at 2.13 to 2.23 Å in the perfect crystal.", "largest_force_eV_per_Å": 0.02, "triplet_above_the_closed_shell_at_this_structure_and_k_point_eV": 2.28, "nearest_and_most_shifted_atoms": {"columns": "atom, x, y and z (Å from the defect's middle), Bader charge (e), and initial-state shift (eV; In 3d, O 1s, Zn 2p and Zr 3d) from its own site in the perfect crystal, or for one of the defect's own atoms from its reference", "rows": ["Zn1 1.264 -1.106 -0.017 +1.37 +0.51", "Zr2 -1.264 1.106 0.018 +2.64 -0.46", "O3 0.174 0.458 1.315 -1.30 -0.10", "O4 -0.245 2.671 -0.892 -1.33 +0.09", "O5 2.186 -2.468 -1.328 -1.28 -0.33", "O6 -2.388 2.648 0.928 -1.33 +0.06", "O7 2.560 -1.996 1.415 -1.28 -0.33", "O8 -0.172 -2.339 0.954 -1.28 -0.23", "O9 2.607 0.271 -0.930 -1.28 -0.26", "O10 -0.148 -0.046 -1.397 -1.32 -0.21", "O11 -2.836 0.421 -1.264 -1.32 +0.11", "O12 -2.500 -0.064 1.423 -1.33 +0.02", "In13 3.739 -3.218 0.004 +1.93 -0.17", "In14 3.398 -1.048 -2.494 +1.93 -0.14", "In15 1.244 -3.547 2.177 +1.93 -0.14", "In16 1.244 1.454 -2.168 +1.94 -0.02"]}, "references": {"Zn_In(-1)": "One Zn lies on a 6-fold site of In, with 6 O at 2.16 to 2.17 Å. The site of In that holds Zn is of kind 1 of 2, which has 6 O at 2.18 Å in the perfect crystal.", "Zr_In(+1)": "One Zr lies on a 6-fold site of In, with 6 O at 2.07 to 2.19 Å. The site of In that holds Zr is of kind 2 of 2, which has 6 O at 2.13 to 2.23 Å in the perfect crystal."}, "primitive_cell_Å": ["5.0785 5.0785 5.0785", "5.0785 -5.0785 -5.0785", "-5.0785 5.0785 -5.0785"], "supercell_matrix": [[-1, 1, 0], [-1, -1, -2], [-1, -2, -1]], "nearest_image_Å": 14.4}, "run_times": ["r²SCAN relaxation in VASP, with core levels and a triplet's single point, 3 runs (160 atoms): 1,009 to 1,563 s each on 16 vCPUs (AMD EPYC, Intel Xeon).", "r²SCAN relaxation of the perfect cell in VASP, with core levels (160 atoms): 517 s on 16 vCPUs (AMD EPYC).", "r²SCAN single point in VASP, and its Bader charges in critic2, 4 runs (160 atoms): 517 to 1,088 s each on 16 vCPUs (AMD EPYC, Intel Xeon).", "r²SCAN single points without a core hole and with each, in VASP, from a semilocal warm-up, 4 runs (160 atoms): 1,301 to 3,206 s each on 16 vCPUs (AMD EPYC, Intel Xeon).", "HSE06 single point without a core hole, in VASP, from a semilocal warm-up, 4 runs (160 atoms): 1,789 to 3,550 s each on 16 vCPUs (AMD EPYC).", "HSE06 single point with a core hole, in VASP, from a semilocal warm-up, 6 runs (160 atoms): 1,771 to 3,169 s each on 16 vCPUs (AMD EPYC, Intel Xeon).", "PBEsol single points without a core hole and with each, in VASP, from a semilocal warm-up, 4 runs (160 atoms): 456 to 2,762 s each on 16 vCPUs (AMD EPYC).", "PBEsol single point without a core hole, in VASP, from a semilocal warm-up (160 atoms): 293 s on 16 vCPUs (Intel Xeon)."]}